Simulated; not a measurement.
{"formula": "La2Rh4BiSb3", "space_group": "P-4m2", "property": "magnetic moments under pressure", "method": {"name": "r²SCAN, from cells of slightly less and more volume with the shape and atoms relaxed, at 0 K", "program": "dft", "known_error": "In our tests of r²SCAN on three strongly magnetic metals, the net moment's fall with pressure was within 12% of the measured one in two of them, but three times too small in YFe₂, and in 29 crystals whose d ln m/d ln V was 1 or more, another meta-GGA found no magnetic order in half, and typically differed by a factor of two in the rest."}, "notes": ["The values leave out spin–orbit coupling.", "The remaining notes are on the crystal's structure and ground state.", "The magnetic orders were compared without spin–orbit coupling, which is strong on Rh, and can change which is lowest."], "caution": "Some of these results are doubtful; see the notes after them.", "structure": {"cell": {"a": 4.581, "c": 10.605}, "sites": [["La", "2g", 0, 0.5, 0.2417], ["Rh", "1a", 0, 0, 0], ["Rh", "1b", 0.5, 0.5, 0], ["Rh", "2g", 0, 0.5, 0.6297], ["Bi", "1c", 0.5, 0.5, 0.5], ["Sb", "1d", 0, 0, 0.5], ["Sb", "2g", 0, 0.5, 0.8718]], "relaxed_in": "r²SCAN", "starting_structure": "a calculated one from the Alexandria database"}, "values": {"log_moment_slope_with_log_volume": 2.46, "hydrostatic_bulk_modulus_GPa": 117}, "ground_state": {"method": "r²SCAN", "program": "dft", "energy_above_hull_meV_per_atom": 16, "magnetic_order": "ferromagnetic", "kind_of_order_is_decided_in_this_method": false}, "notes_on_the_results": {"notes": ["With 2% less and more volume (steps of 0.02 in ln V), and the shape and atoms relaxed, in the same magnetic order, the pressure changes by +2.45 and −2.23 GPa, which is a bulk modulus of 117 GPa. Each 1% of volume changes a by 0.38% and c by 0.24%.", "The integral of the spin density's size, which is 0.11 μB per atom, changes by −5.20% when squeezed and by +4.64% when stretched, so d ln m/d ln V is 2.46. The net moment changes by −0.053 and +0.046 μB per formula unit.", "Its elastic constants didn't settle whether the structure is mechanically stable, and these results are for it with its symmetry kept.", "The remaining notes are on the crystal's structure and ground state.", "The magnetic order is undecided, since the lowest states are too close to rank with confidence. DFT often gives a metal weak moments that the real one lacks, so this one's may not be real."]}, "run_times": {"this_property": ["r²SCAN relaxation in a fixed cell, 5 runs (10 atoms, 384 k-points, spin-polarised): from 21 s (1 step) to 50 s (4 steps) on 16 vCPUs, summing to 3.3 min."]}}